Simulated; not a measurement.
{"formula": "Cs2ZnCl4", "space_group": "Pnma", "property": "phonon spectrum", "method": {"name": "harmonic phonons by finite displacements in r²SCAN+rVV10", "program": "The DFT code for the forces and phonopy 4.13 for the interpolation, with our own scripts for the force constants and sums", "known_error": "In our tests of r²SCAN on insulators without moments, the highest optical frequency at Γ, without any longitudinal shift, was typically 1.3% from the measured one (91 crystals) and the entropy at 298 K 1.2% (62), with nine in ten within about 6 and 4%, but one soft polar mode was 30% too low."}, "notes": ["The force constants are from frozen waves at 8 distinct wavevectors, on a superlattice that is at least 14 Å across.", "The LO–TO splitting is from Born charges and ε∞ found by perturbation theory with r²SCAN.", "The optical frequencies at Γ are without the shift of the longitudinal modes.", "The sums over the modes are given whether or not the crystal survives to each temperature, and leave out anharmonicity and thermal expansion.", "An instability between the calculated wavevectors could be missed, as could a weak one to a uniform strain.", "The Debye temperature is that of a Debye spectrum with the same mean frequency, and can lie far from the usual one, which rests on the sound waves.", "The dispersion's lines are in the reciprocal axes of the conventional cell, and run from Γ up to the wave that doubles the primitive cell. A point with * is interpolated, which is least sure for the lowest branches, and can make a real mode imaginary. At ζ = 0 the longitudinal modes have their shift for that direction.", "Wavevectors q are in the reciprocal axes of the conventional cell.", "The remaining notes are on the crystal's structure and ground state.", "The gap of a halide in r²SCAN+rVV10 is typically 25 to 35% too narrow, by our tests."], "caution": "The crystal's structure or ground state is in some doubt; see the notes after the results.", "structure": {"cell": {"a": 9.736, "b": 7.266, "c": 12.682}, "sites": [["Cs", "4c", 0.0255, 0.25, 0.1695], ["Cs", "4c", 0.3592, 0.25, 0.8978], ["Zn", "4c", 0.2613, 0.25, 0.5793], ["Cl", "4c", 0.1891, 0.25, 0.41], ["Cl", "4c", 0.4914, 0.25, 0.6046], ["Cl", "8d", 0.1699, -0.0028, 0.6544]], "relaxed_in": "r²SCAN+rVV10", "starting_structure": "a calculated one from the Materials Project"}, "values": {"has_imaginary_modes": false, "highest_frequency_cm-1": 318, "optical_frequencies_at_gamma_cm-1": [23, 25, 28, 29, 30, 31, 32, 32, 35, 39, 40, 42, 42, 43, 49, 49, 49, 51, 52, 52, 53, 53, 58, 61, 62, 63, 64, 68, 69, 71, 74, 75, 75, 77, 78, 80, 82, 83, 83, 84, 84, 87, 91, 93, 94, 111, 114, 115, 116, 119, 120, 121, 122, 125, 128, 128, 130, 130, 131, 131, 136, 141, 144, 144, 149, 279, 282, 283, 284, 292, 295, 296, 296, 296, 296, 296, 302, 306, 306, 310, 312], "highest_longitudinal_frequency_at_gamma_cm-1": 315, "frequencies_at_zone_boundary_cm-1": {"q = (0, 0, 1/2)": [16, 16, 18, 18, 27, 27, 31, 31, 31, 31, 37, 37, 39, 39, 42, 42, 44, 44, 49, 49, 50, 50, 50, 50, 55, 55, 61, 61, 63, 63, 71, 71, 73, 73, 76, 76, 78, 78, 81, 81, 83, 83, 86, 86, 89, 89, 96, 96, 113, 113, 117, 117, 119, 119, 122, 122, 129, 129, 129, 129, 131, 131, 138, 138, 141, 141, 148, 148, 280, 280, 285, 285, 293, 293, 296, 296, 296, 296, 304, 304, 308, 308, 313, 313], "q = (1/2, 0, 0)": [22, 22, 24, 24, 30, 30, 33, 33, 33, 33, 40, 40, 41, 41, 42, 42, 48, 48, 48, 48, 49, 49, 51, 51, 54, 54, 62, 62, 64, 64, 67, 67, 68, 68, 71, 71, 77, 77, 82, 82, 84, 84, 84, 84, 89, 89, 94, 94, 112, 112, 117, 117, 119, 119, 121, 121, 127, 127, 129, 129, 130, 130, 131, 131, 148, 148, 155, 155, 282, 282, 286, 286, 295, 295, 296, 296, 296, 296, 301, 301, 308, 308, 311, 311], "q = (0, 1/2, 0)": [24, 24, 28, 28, 34, 34, 36, 36, 39, 39, 40, 40, 46, 46, 46, 46, 49, 49, 50, 50, 53, 53, 56, 56, 57, 57, 61, 61, 63, 63, 66, 66, 72, 72, 75, 75, 80, 80, 84, 84, 84, 84, 89, 89, 91, 91, 94, 94, 115, 115, 118, 118, 119, 119, 121, 121, 123, 123, 129, 129, 138, 138, 138, 138, 140, 140, 142, 142, 279, 279, 282, 282, 292, 292, 292, 292, 301, 301, 302, 302, 307, 307, 318, 318], "q = (1/2, 0, 1/2)": [25, 25, 27, 27, 30, 30, 31, 31, 37, 37, 39, 39, 39, 39, 40, 40, 46, 46, 50, 50, 51, 51, 52, 52, 57, 57, 60, 60, 66, 66, 67, 67, 68, 68, 72, 72, 78, 78, 82, 82, 82, 82, 84, 84, 90, 90, 92, 92, 113, 113, 117, 117, 121, 121, 122, 122, 127, 127, 128, 128, 129, 129, 131, 131, 150, 150, 152, 152, 283, 283, 284, 284, 296, 296, 296, 296, 297, 297, 300, 300, 310, 310, 310, 310], "q = (0, 1/2, 1/2)": [26, 26, 27, 27, 34, 34, 34, 34, 40, 40, 40, 40, 45, 45, 46, 46, 47, 47, 50, 50, 55, 55, 56, 56, 59, 59, 61, 61, 63, 63, 65, 65, 69, 69, 74, 74, 79, 79, 84, 84, 89, 89, 90, 90, 93, 93, 95, 95, 115, 115, 116, 116, 120, 120, 120, 120, 124, 124, 129, 129, 137, 137, 138, 138, 140, 140, 144, 144, 279, 279, 282, 282, 292, 292, 293, 293, 301, 301, 302, 302, 307, 307, 318, 318], "q = (1/2, 1/2, 0)": [28, 28, 28, 28, 37, 37, 37, 37, 42, 42, 42, 42, 45, 45, 45, 45, 52, 52, 52, 52, 56, 56, 56, 56, 58, 58, 58, 58, 64, 64, 64, 64, 72, 72, 72, 72, 80, 80, 80, 80, 87, 87, 87, 87, 93, 93, 93, 93, 114, 114, 114, 114, 121, 121, 121, 121, 127, 127, 127, 127, 135, 135, 135, 135, 144, 144, 144, 144, 282, 282, 282, 282, 293, 293, 293, 293, 301, 301, 301, 301, 312, 312, 312, 312], "q = (1/2, 1/2, 1/2)": [29, 29, 29, 29, 39, 39, 39, 39, 41, 41, 41, 41, 44, 44, 44, 44, 51, 51, 51, 51, 56, 56, 56, 56, 60, 60, 60, 60, 64, 64, 64, 64, 71, 71, 71, 71, 80, 80, 80, 80, 88, 88, 88, 88, 93, 93, 93, 93, 115, 115, 115, 115, 122, 122, 122, 122, 126, 126, 126, 126, 134, 134, 134, 134, 145, 145, 145, 145, 282, 282, 282, 282, 292, 292, 292, 292, 301, 301, 301, 301, 312, 312, 312, 312]}, "dispersion_cm-1": {"(ζ, 0, 0)": {"ζ = 0": [0, 0, 0, 23, 25, 28, 29, 30, 31, 32, 33, 35, 39, 39, 42, 42, 43, 49, 49, 49, 51, 52, 52, 53, 53, 60, 61, 62, 63, 64, 68, 69, 71, 74, 75, 77, 77, 79, 80, 82, 83, 84, 84, 84, 87, 93, 94, 96, 111, 113, 115, 117, 119, 120, 121, 122, 125, 128, 128, 130, 130, 131, 131, 137, 144, 144, 149, 161, 279, 283, 284, 288, 292, 295, 296, 296, 296, 296, 296, 306, 306, 310, 312, 315], "ζ = 1/4*": [12, 13, 24, 27, 27, 28, 30, 31, 32, 34, 35, 36, 38, 40, 42, 42, 45, 46, 48, 48, 51, 51, 51, 53, 54, 60, 62, 63, 63, 65, 65, 68, 69, 72, 73, 75, 76, 80, 80, 82, 83, 84, 85, 85, 87, 90, 94, 95, 111, 113, 116, 117, 118, 119, 121, 123, 125, 128, 128, 128, 129, 130, 131, 135, 146, 147, 151, 159, 280, 283, 284, 287, 293, 296, 296, 296, 296, 296, 297, 305, 307, 310, 310, 314], "ζ = 1/2": [22, 22, 24, 24, 30, 30, 33, 33, 33, 33, 40, 40, 41, 41, 42, 42, 48, 48, 48, 48, 49, 49, 51, 51, 54, 54, 62, 62, 64, 64, 67, 67, 68, 68, 71, 71, 77, 77, 82, 82, 84, 84, 84, 84, 89, 89, 94, 94, 112, 112, 117, 117, 119, 119, 121, 121, 127, 127, 129, 129, 130, 130, 131, 131, 148, 148, 155, 155, 282, 282, 286, 286, 295, 295, 296, 296, 296, 296, 301, 301, 308, 308, 311, 311]}, "(0, ζ, 0)": {"ζ = 0": [0, 0, 0, 23, 25, 28, 29, 30, 31, 32, 35, 35, 39, 39, 42, 42, 43, 49, 49, 49, 51, 52, 52, 53, 53, 58, 61, 62, 63, 64, 69, 71, 74, 75, 75, 77, 79, 79, 80, 83, 83, 84, 84, 87, 87, 91, 93, 94, 111, 114, 115, 116, 119, 120, 121, 122, 125, 128, 130, 130, 131, 131, 136, 141, 144, 144, 144, 149, 279, 282, 283, 284, 292, 295, 296, 296, 296, 296, 302, 306, 306, 310, 312, 314], "ζ = 1/4*": [15, 17, 25, 28, 29, 29, 31, 36, 36, 37, 40, 41, 42, 42, 43, 45, 46, 49, 51, 51, 51, 52, 52, 54, 56, 57, 59, 59, 63, 65, 67, 71, 72, 73, 74, 80, 80, 81, 82, 84, 85, 85, 85, 85, 89, 91, 92, 92, 114, 115, 116, 118, 119, 119, 121, 122, 124, 124, 127, 131, 134, 136, 137, 139, 142, 143, 143, 146, 279, 281, 283, 283, 292, 293, 294, 294, 299, 301, 301, 303, 307, 308, 314, 317], "ζ = 1/2": [24, 24, 28, 28, 34, 34, 36, 36, 39, 39, 40, 40, 46, 46, 46, 46, 49, 49, 50, 50, 53, 53, 56, 56, 57, 57, 61, 61, 63, 63, 66, 66, 72, 72, 75, 75, 80, 80, 84, 84, 84, 84, 89, 89, 91, 91, 94, 94, 115, 115, 118, 118, 119, 119, 121, 121, 123, 123, 129, 129, 138, 138, 138, 138, 140, 140, 142, 142, 279, 279, 282, 282, 292, 292, 292, 292, 301, 301, 302, 302, 307, 307, 318, 318]}, "(0, 0, ζ)": {"ζ = 0": [0, 0, 0, 23, 25, 28, 30, 31, 31, 32, 32, 35, 39, 42, 42, 43, 43, 49, 49, 49, 51, 52, 52, 53, 53, 58, 61, 62, 63, 64, 68, 70, 74, 75, 75, 76, 77, 79, 80, 82, 83, 84, 84, 84, 87, 91, 94, 100, 111, 113, 115, 116, 119, 121, 122, 122, 128, 128, 130, 130, 131, 131, 136, 139, 141, 144, 145, 149, 279, 282, 283, 286, 292, 295, 296, 296, 296, 296, 302, 305, 306, 310, 312, 313], "ζ = 1/4*": [9, 9, 18, 22, 23, 29, 29, 29, 31, 32, 33, 37, 39, 42, 42, 42, 43, 49, 49, 49, 49, 51, 51, 52, 54, 56, 61, 62, 62, 63, 69, 71, 73, 74, 76, 77, 77, 79, 80, 81, 82, 84, 85, 86, 88, 89, 94, 99, 112, 113, 116, 117, 118, 120, 122, 122, 128, 128, 129, 130, 130, 131, 137, 139, 141, 142, 147, 149, 279, 281, 284, 285, 292, 294, 296, 296, 296, 296, 302, 305, 307, 309, 312, 313], "ζ = 1/2": [16, 16, 18, 18, 27, 27, 31, 31, 31, 31, 37, 37, 39, 39, 42, 42, 44, 44, 49, 49, 50, 50, 50, 50, 55, 55, 61, 61, 63, 63, 71, 71, 73, 73, 76, 76, 78, 78, 81, 81, 83, 83, 86, 86, 89, 89, 96, 96, 113, 113, 117, 117, 119, 119, 122, 122, 129, 129, 129, 129, 131, 131, 138, 138, 141, 141, 148, 148, 280, 280, 285, 285, 293, 293, 296, 296, 296, 296, 304, 304, 308, 308, 313, 313]}}, "density_of_states": {"bin_width_cm-1": 20, "percent_of_modes": [1, 12, 19, 13, 13, 7, 12, 5, 0, 0, 0, 0, 0, 1, 11, 8]}, "mean_frequency_cm-1": 120, "mean_frequency_by_element_cm-1": {"Cs": 53, "Zn": 159, "Cl": 144}, "debye_temperature_of_the_mean_frequency_K": 231, "widest_gap_cm-1": 118, "branch_groups": [{"branches": 48, "range_cm-1": [0, 100], "kinetic_energy_percent": {"Cs": 48, "Cl": 41, "Zn": 11}}, {"branches": 20, "range_cm-1": [111, 161], "kinetic_energy_percent": {"Cl": 81, "Zn": 14}}, {"branches": 16, "range_cm-1": [279, 318], "kinetic_energy_percent": {"Cl": 75, "Zn": 25}}], "zero_point_energy_meV_per_atom": 22.4, "vibrational_free_energy_meV_per_atom": {"50 K": 20, "100 K": 12, "200 K": -19, "298 K": -61, "600 K": -234, "1000 K": -523}, "vibrational_entropy_J_per_K_mol_atoms": {"50 K": 10.4, "100 K": 21.8, "200 K": 36.5, "298 K": 45.8, "600 K": 62.9, "1000 K": 75.5}, "isochoric_heat_capacity_J_per_K_mol_atoms": {"50 K": 13.4, "100 K": 19.1, "200 K": 22.8, "298 K": 23.9, "600 K": 24.7, "1000 K": 24.8}, "isochoric_specific_heat_at_298_K_J_per_g_K": 0.354, "mean_on_site_force_constant_N_per_m": {"Cs": 27, "Zn": 138, "Cl": 62}, "rms_displacement_along_one_axis_at_298_K_Å": {"Cs": 0.182, "Zn": 0.149, "Cl": 0.193}, "rms_displacement_along_one_axis_at_0_K_Å": {"Cs": 0.053, "Zn": 0.052, "Cl": 0.072}, "rms_displacement_by_axis_at_298_K_Å": {"Cs": {"a": 0.164, "b": 0.179, "c": 0.201}, "Zn": {"a": 0.147, "b": 0.15, "c": 0.148}, "Cl": {"a": 0.175, "b": 0.196, "c": 0.207}}}, "ground_state": {"method": "r²SCAN+rVV10", "program": "dft", "energy_above_hull_meV_per_atom": 0, "magnetic_order": "none"}, "notes_on_the_results": {"notes": ["The zone's boundary is listed only where a wave doubles the cell. The softest mode there has 52% of its kinetic energy on Cs, 33% on Cl and 15% on Zn, and moves the atoms mostly along b. Cl moves furthest.", "The remaining notes are on the crystal's structure and ground state.", "Learned potentials relaxed some other structures of this formula and put them higher, and DFT didn't calculate them, so one may still be lower."]}, "run_times": {"this_property": ["r²SCAN+rVV10 single point (28 atoms, 16 k-points): 31 s on 4 vCPUs (AMD EPYC).", "r²SCAN+rVV10 single point, 109 runs: from 12 s (28 atoms, 16 k-points) to 48 s (56 atoms, 8 k-points) on 16 vCPUs, summing to 44 min.", "r²SCAN DFPT permittivity and Born charges with their ground state (28 atoms, 12 k-points, further k-points of its own for the field's response): 32 s on 16 vCPUs (AMD EPYC).", "phonopy, phonon spectrum and thermal properties from given force constants (28 atoms): 4 s on 4 vCPUs (AMD EPYC).", "phonopy, phonon density of states from given force constants (28 atoms): 3 s on 4 vCPUs (AMD EPYC).", "phonopy, phonon dispersion from given force constants (28 atoms): 2 s on 4 vCPUs (AMD EPYC).", "Together these used 12 vCPU-hours."]}}